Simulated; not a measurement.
{"stack_from_the_bottom_up": "WSi2(110) | about 3 O atoms per nm² | WSi2(110)", "subject": "The electrical resistance and the adhesion of a join that holds foreign atoms, such as an etch, a precursor or the air leaves, as at the floor of a via in a chip's wiring.", "series": ["Conductors on both sides of about 3 O atoms per nm² (what changes is the conductor)", "O between two crystals of WSi2(110) (what changes is its amount)"], "method": {"structure": "Plane-wave PAW r²SCAN in our DFT code, at 0 K, with a smooth cutoff centred on 540 eV and no spin–orbit coupling. The slab has 119 atoms and 71 Å², with vacuum beyond it and a dipole correction. Its crystals share one plane lattice, at which each bulk was relaxed along the normal. Each lead's outer planes keep that bulk's spacing, and the upper ones move as one block. The rest was relaxed with 12 k-points in the plane and 0.2 eV of Gaussian smearing, without spin.", "search": "The learned potentials PET-MAD-XS and PET-MAD proposed forms, in 1,935 relaxations and short anneals. Those varied each crystal's translation and twin, the foreign atoms' places, those of a compound's unlike atoms, and the number of each lead's atoms at its face (by whole formula units), which come from or go to its bulk. The first, independent searches ended 0.00, 0.04, 0.04 and 0.06 J/m² over PET-MAD's lowest, and others went on from their forms, so a lower one may well exist. r²SCAN relaxed 13 forms, and the lowest that kept both leads' crystals whole is given. The faces, their orientation and the repeat were chosen, and the foreign atoms were kept at the join and from forming a gas's molecules, so their loss wasn't tried.", "resistance": "Landauer transmission at zero bias between two semi-infinite perfect crystals, from plane-wave PAW DFT in our DFT code, in r²SCAN, PBEsol, LAK (the meta-GGA of Lebeda, Aschebrock and Kümmel) and PBEsol+SOC (with spin–orbit coupling), all on one structure. The junction's potential comes from a slab of 239 atoms, with about 15 Å or more of each crystal, k-points that span 38 Å or more, a Gaussian smearing of 0.1 eV and no search for lower electronic states. Each crystal's potential comes from a bulk run of its own. The plane waves fade out smoothly around 540 eV in r²SCAN, 510 eV in PBEsol, 570 eV in LAK and 510 eV in PBEsol+SOC. The conductance per area, G, is averaged over the electrons' energies at 300 K, with the atoms at rest, and is summed over 704 inequivalent k-points in r²SCAN, which the program refined. With G₁ and G₂ the perfect crystals' ballistic conductances, the specific resistance is 1/G − (1/G₁ + 1/G₂)/2, a formula that takes the arriving electrons' directions to be randomised. 1 fΩ m² is 10⁻¹⁵ Ω m².", "adhesion": "The work of separation is the least that was found for a cut at the join, with the foreign atoms free to take any place on either face, so a fast crack may need more. The leads' atoms only relax after each such move, though that can rebuild a face. None comes from or goes to the bulk on parting, so the faces keep any vacancies of the join. The potentials relaxed 934 partings, and r²SCAN their best 6. Those came from two independent searches, whose works agreed within 0.01 J/m². They tried other places for the foreign atoms only in cuts that ran among them or within about a plane of the nearest, though then from any depth, and only relaxed the other cuts. Each half keeps the stack's plane lattice, and was shaken and relaxed by r²SCAN, with no other search for reconstructions. The energies are single points with 28 k-points and 0.15 eV of smearing, extrapolated to none, each with a search for lower electronic states, which tries other magnetic orders in r²SCAN only. PBEsol and RPBE use r²SCAN's structures, scaled evenly to their own mean volume of the two leads."}, "checks_and_errors": {"resistance": "This method missed its lab check. On sharp joins of 27 pairs of elemental metals, the main method differed from the resistances measured in cold, mostly sputtered multilayers by a factor of 1.8 on average, with 16 too high, and several off by over threefold. A magnet counted by a quarter of the sum of its two spins' resistances. Without the 4 pairs that mix most in those samples the mean factor was 1.6. Where two pairs' measurements differ by over 75%, it ordered them rightly 83% of the time. Through a layer of h-BN it was many orders of magnitude under the one measurement, whose transferred sheet may not have been in clean contact. We found no usable measurement for a conducting liner, a residue or a compound's join. As a second code, SIESTA with TBtrans repeated 88 of our smaller junctions in PBEsol, on the same structures and by the same formula. Of those, 53 had a liner or residue, and 81 were drawn at random. It gave no result on 2 more. It hadn't finished 2 more. Our DFT code's whole resistance differed from SIESTA's by a median 1.9%, and by at most 17%.", "adhesion": "Works of adhesion missed our lab check, on 12 similar pairs, nearly all with Cu. Clean cells at 0 K differed from the measurements, most of which were made hot, by 99% of their size on average (10 too high).", "our_tests_of_these_stacks": "In 12 stacks, longer leads with refined k-points moved the resistance by under 4%, but by 9% through graphene. In eight, denser k-points moved the work by under 1%. The structure is far less sure. Nearly tied forms have differed twofold in resistance. In ten such joins a repeat of 1.6 to 2 times the area, with nearly the same amount, changed the resistance by a median 11% and by up to 33%. It changed the work by a median 11% and by up to 43%, except that the weakest join's doubled. Those changes include any misses of the searches. In 12 drawn at random, a search of twice the effort from another seed ended over 0.01 J/m² lower twice and higher twice, by up to 0.09 J/m² (about 4% of a typical work). ", "limits": "A join with foreign atoms is in the lowest form that was found with the conductors' faces free to rearrange, and not as a process would leave it. Leads of one conductor are aligned or twinned, so their clean join has no ordinary grain boundary and little or no resistance, whereas two conductors' has its own. The repeat is too small for wide islands. Semilocal functionals can make an oxide or a halide conduct too well."}, "layers_in_r²SCAN": {"lower WSi2": {"crystal": "C11b", "surface_cells": 4, "principal_strains_in_the_plane_percent": [0.0, 0.0], "strain_along_the_normal_percent": 0.0}, "O": {"atoms": {"O": 2}, "atoms_per_nm2": 2.8, "range_of_their_heights_A": 2.37}, "upper WSi2": {"crystal": "C11b", "surface_cells": 4, "principal_strains_in_the_plane_percent": [0.0, 0.0], "strain_along_the_normal_percent": 0.0, "least_angle_between_its_closest_rows_and_those_of_the_crystal_below_deg": 0}, "the_conductor's_atoms_at_the_join_beyond_two_perfect_faces": -3}, "resistance": {"by_method": {"r²SCAN": {"specific_resistance_fOhm_m2": 12.9, "conductance_per_fOhm_m2": 0.0487, "perfect_crystal's_ballistic_conductance_per_fOhm_m2": 0.132, "percent_of_channels_reflected": 63.0, "program's_estimate_of_the_k_sum's_error_in_the_conductance_percent": 0.9}, "PBEsol": {"specific_resistance_fOhm_m2": 11.5, "conductance_per_fOhm_m2": 0.05335, "perfect_crystal's_ballistic_conductance_per_fOhm_m2": 0.137, "percent_of_channels_reflected": 61.2, "program's_estimate_of_the_k_sum's_error_in_the_conductance_percent": 1.0}, "LAK": {"specific_resistance_fOhm_m2": 14.0, "conductance_per_fOhm_m2": 0.04609, "perfect_crystal's_ballistic_conductance_per_fOhm_m2": 0.129, "percent_of_channels_reflected": 64.3, "program's_estimate_of_the_k_sum's_error_in_the_conductance_percent": 0.9}, "PBEsol+SOC": {"specific_resistance_fOhm_m2": 11.0, "conductance_per_fOhm_m2": 0.05394, "perfect_crystal's_ballistic_conductance_per_fOhm_m2": 0.133, "percent_of_channels_reflected": 59.4, "change_in_the_resistance_on_every_other_k_point_percent": -7.4}}, "range_across_methods_as_percent_of_their_mean": 23.7, "what_it_adds_to_a_via_of_10_by_10_nm_in_r²SCAN_ohm": 129}, "adhesion": {"the weakest cut": {"work_of_separation_J_m2": {"r²SCAN": 3.38, "PBEsol": 3.68, "RPBE": 2.82}, "O_atoms_on_each_half": {"lower": 0, "upper": 2}, "outer_layers_of_each_relaxed_half_ending_at_its_face": {"lower": "8 Si + 4 W / 7 Si + 4 W", "upper": "8 Si + 4 W / 7 Si + 3 W / 2 O"}, "work_functions_of_the_parted_faces_in_r²SCAN_eV": {"lower half": 4.28, "upper half": 4.79}}}, "other_low_forms": [{"r²SCAN_energy_over_the_given_form_J_m2": 0.033, "r²SCAN_specific_resistance_fOhm_m2": 12.3, "doubts": ["Some of these results are doubtful; see the notes after them."], "notes_on_the_results": {"doubts": ["In r²SCAN: a crystal has few channels. "]}}, {"r²SCAN_energy_over_the_given_form_J_m2": 0.037, "the_conductor's_atoms_at_the_join_beyond_two_perfect_faces": 0, "r²SCAN_specific_resistance_fOhm_m2": 2.07, "doubts": ["Some of these results are doubtful; see the notes after them."], "notes_on_the_results": {"doubts": ["In r²SCAN: a crystal has few channels. "]}}], "with_copper_for_comparison": {"Cu(111) | about 3 O atoms per nm² | Cu(111)": {"specific_resistance_fOhm_m2": {"r²SCAN": 0.345, "PBEsol": 0.337, "LAK": 0.352}, "work_of_separation_J_m2": {"r²SCAN": 2.54, "PBEsol": 2.65, "RPBE": 1.66}}}, "bonds_and_charges_in_r²SCAN": {"O": {"its_atoms": {"O": {"atoms": 2, "mean_bader_charge_e": -1.6}}, "their_neighbours": {"O-O": {"shortest_A": 2.63}, "O-Si": {"shortest_A": 1.69, "within_2.12_A": {"for_each_atom": 2.0, "mean_A": 1.77}}, "O-W": {"shortest_A": 2.2, "within_2.53_A": {"for_each_atom": 1.5, "mean_A": 2.28}}}, "the_leads'_atoms_within_its_range_of_heights": {"Si": {"atoms": 14, "mean_bader_charge_e": 0.09}, "W": {"atoms": 7, "mean_bader_charge_e": 0.17}}, "the_leads'_atoms_that_it_touches_beyond_that_range": {"W": {"atoms": 1, "mean_bader_charge_e": 0.46}, "Si": {"atoms": 1, "mean_bader_charge_e": 0.51}}}, "the leads' deeper relaxed planes": {"lower WSi2": {"Si": {"atoms": 16, "mean_bader_charge_e": -0.06}, "W": {"atoms": 7, "mean_bader_charge_e": 0.12}}, "upper WSi2": {"W": {"atoms": 8, "mean_bader_charge_e": 0.11}, "Si": {"atoms": 15, "mean_bader_charge_e": -0.06}}}, "net_bader_charge_e_per_nm2": {"O": -4.5}}, "notes": ["From the bottom up, the repeat's layers of atoms around the O are 8 Si + 4 W / 6 Si + 4 W + 1 O / 1 Si / 7 Si + 3 W + 1 O / 8 Si + 4 W, with 2.2, 0.7, 1.5 and 2.2 Å between their mean heights. The plane there that the fewest bonds between the leads' atoms cross has 83% as many as in the lower crystal, counting a bond as fading from 2.69 to 3.0 Å.", "In r²SCAN, PBEsol, LAK and PBEsol+SOC: a crystal has few channels. "], "structure": {"about": "The relaxed slab. Its first 24 atoms and its next 24 are perfect crystal, which the lower and the upper lead continue.", "cell_A": [[9.0292, 0.0, 0.0], [4.4599, 7.8509, 0.0], [0.0, 0.0, 34.0]], "atoms_A": [["Si", 2.258, 1.314, 8.771], ["Si", 9.003, 5.24, 8.771], ["Si", 6.773, 1.314, 8.771], ["Si", 4.488, 5.24, 8.771], ["Si", 9.001, 2.611, 8.771], ["Si", 6.716, 6.536, 8.771], ["Si", 4.486, 2.611, 8.771], ["Si", 11.231, 6.536, 8.771], ["W", 0.0, 0.0, 8.771], ["W", 6.745, 3.925, 8.771], ["W", 4.515, 0.0, 8.771], ["W", 2.23, 3.925, 8.771], ["Si", 7.861, 7.203, 6.5], ["Si", 10.145, 3.277, 6.5], ["Si", 12.375, 7.203, 6.5], ["Si", 5.631, 3.277, 6.5], ["Si", 1.114, 0.648, 6.5], ["Si", 7.858, 4.574, 6.5], ["Si", 5.629, 0.648, 6.5], ["Si", 3.344, 4.574, 6.5], ["W", 5.602, 5.888, 6.5], ["W", 7.887, 1.963, 6.5], ["W", 10.117, 5.888, 6.5], ["W", 3.372, 1.963, 6.5], ["W", 7.922, 1.934, 24.58], ["W", 5.637, 5.859, 24.58], ["W", 3.407, 1.934, 24.58], ["W", 10.152, 5.859, 24.58], ["Si", 12.41, 7.174, 24.58], ["Si", 5.666, 3.248, 24.58], ["Si", 7.896, 7.174, 24.58], ["Si", 10.18, 3.248, 24.58], ["Si", 5.664, 0.619, 24.58], ["Si", 3.379, 4.545, 24.58], ["Si", 1.149, 0.619, 24.58], ["Si", 7.894, 4.545, 24.58], ["W", 4.495, 7.822, 26.851], ["W", 6.78, 3.896, 26.851], ["W", 9.01, 7.822, 26.851], ["W", 2.265, 3.896, 26.851], ["Si", 4.523, 5.211, 26.851], ["Si", 6.808, 1.285, 26.851], ["Si", 9.038, 5.211, 26.851], ["Si", 2.294, 1.285, 26.851], ["Si", 11.266, 6.507, 26.851], ["Si", 4.521, 2.582, 26.851], ["Si", 6.751, 6.507, 26.851], ["Si", 9.036, 2.582, 26.851], ["Si", 1.078, 0.644, 15.526], ["Si", 10.127, 3.296, 15.567], ["Si", 12.267, 7.3, 15.573], ["Si", 5.653, 3.168, 15.57], ["Si", 2.214, 1.426, 17.829], ["Si", 7.837, 4.668, 15.617], ["Si", 7.489, 7.286, 16.287], ["Si", 3.369, 4.588, 15.594], ["W", 5.592, 5.893, 15.519], ["W", 7.936, 2.015, 15.555], ["W", 10.162, 5.848, 15.523], ["W", 3.353, 1.971, 15.555], ["Si", 8.971, 5.234, 13.321], ["Si", 2.245, 1.293, 13.306], ["Si", 4.492, 5.241, 13.326], ["Si", 6.726, 1.292, 13.445], ["Si", 6.731, 6.543, 13.329], ["Si", 8.995, 2.619, 13.302], ["Si", 11.254, 6.559, 13.312], ["Si", 4.514, 2.611, 13.322], ["W", 6.745, 3.926, 13.273], ["W", -0.003, 0.009, 13.265], ["W", 2.235, 3.921, 13.304], ["W", 8.961, 7.834, 13.268], ["Si", 10.142, 3.275, 11.046], ["Si", 7.855, 7.198, 11.051], ["Si", 5.628, 3.269, 11.051], ["Si", 12.365, 7.205, 11.043], ["Si", 7.864, 4.58, 11.045], ["Si", 1.121, 0.651, 11.042], ["Si", 3.351, 4.577, 11.045], ["Si", 5.644, 0.656, 11.057], ["W", 7.889, 1.965, 11.026], ["W", 5.6, 5.889, 11.022], ["W", 3.378, 1.958, 11.033], ["W", 10.116, 5.893, 11.034], ["W", 9.024, 0.026, 17.818], ["W", 6.749, 3.827, 17.825], ["W", 2.255, 3.93, 17.816], ["Si", 11.197, 6.595, 17.8], ["Si", 8.986, 5.319, 17.804], ["Si", 4.59, 5.273, 17.802], ["Si", 4.5, 2.542, 17.798], ["Si", 9.002, 2.628, 17.806], ["Si", 6.747, 1.264, 17.741], ["W", 5.614, 5.853, 20.114], ["W", 7.902, 1.935, 20.057], ["W", 10.154, 5.852, 20.098], ["W", 3.389, 1.933, 20.072], ["Si", 5.645, 3.24, 20.054], ["Si", 12.395, 7.173, 20.048], ["Si", 10.15, 3.257, 20.053], ["Si", 7.904, 7.187, 19.66], ["Si", 3.387, 4.566, 20.031], ["Si", 5.611, 0.592, 19.959], ["Si", 7.864, 4.618, 20.0], ["Si", 1.192, 0.56, 20.015], ["W", 6.78, 3.894, 22.33], ["W", 4.492, 7.831, 22.333], ["W", 2.26, 3.893, 22.326], ["W", 9.017, 7.831, 22.362], ["Si", 6.792, 1.28, 22.287], ["Si", 4.522, 5.215, 22.296], ["Si", 2.292, 1.264, 22.291], ["Si", 9.014, 5.224, 22.293], ["Si", 4.527, 2.582, 22.314], ["Si", 11.269, 6.519, 22.316], ["Si", 9.033, 2.583, 22.303], ["Si", 6.773, 6.522, 22.286], ["O", 8.894, 7.744, 15.466], ["O", 8.079, 6.937, 17.838]]}, "run_times": ["r²SCAN relaxation of a bulk crystal, in our DFT code (3 atoms): 33 s on 16 vCPUs (Intel Xeon).", "r²SCAN relaxation of the bulk crystals on their common plane lattice, in our DFT code (3 atoms): 32 s on 16 vCPUs (Intel Xeon 6975P-C).", "search for the stack's forms with the learned potentials PET-MAD-XS and PET-MAD, 7 runs (119 atoms): 1,126 to 3,573 s each on 16 vCPUs (AMD EPYC, Intel Xeon).", "r²SCAN relaxation of the stack, in our DFT code, 13 runs (119 to 122 atoms): 447 to 1,036 s each on 16 vCPUs (AMD EPYC 9755, Intel Xeon, Intel Xeon 6975P-C, Intel Xeon Platinum 8488C).", "r²SCAN single point of a strained bulk crystal, in our DFT code (3 atoms): 40 s on 16 vCPUs (Intel Xeon).", "r²SCAN single point, in our DFT code, 3 runs (119 to 122 atoms): 1,557 to 1,858 s each on 32 vCPUs (AMD EPYC 9755, Intel Xeon).", "search for the weakest cut with the learned potentials PET-MAD-XS and PET-MAD, 2 runs (119 atoms): 293 to 446 s each on 16 vCPUs (AMD EPYC).", "r²SCAN relaxation of one of the parted halves, in our DFT code, 12 runs (48 to 71 atoms): 77 to 324 s each on 16 vCPUs (Intel Xeon, Intel Xeon 6975P-C, Intel Xeon Platinum 8488C).", "r²SCAN single point, in our DFT code, 2 runs (59 to 60 atoms): 1,376 to 1,435 s each on 16 vCPUs (Intel Xeon).", "PBEsol relaxation of a bulk crystal, in our DFT code (3 atoms): 25 s on 16 vCPUs (Intel Xeon 6975P-C).", "PBEsol single point, in our DFT code, 2 runs (59 to 60 atoms): 385 to 480 s each on 16 vCPUs (Intel Xeon 6975P-C).", "RPBE relaxation of a bulk crystal, in our DFT code (3 atoms): 28 s on 16 vCPUs (Intel Xeon 6975P-C).", "RPBE single point, in our DFT code, 2 runs (59 to 60 atoms): 362 to 445 s each on 16 vCPUs (Intel Xeon 6975P-C).", "PBEsol single point, in our DFT code (119 atoms): 30 s on one H100.", "RPBE single point, in our DFT code (119 atoms): 34 s on one H100.", "r²SCAN transmission in our DFT code, 6 runs (239 to 242 atoms): 94 to 529 s each on one H100.", "PBEsol transmission in our DFT code, 2 runs (239 atoms): 102 to 484 s each on one H100.", "LAK transmission in our DFT code, 2 runs (239 atoms): 119 to 518 s each on one H100.", "PBEsol+SOC transmission in our DFT code (239 atoms): 986 s on one H100.", "transmission in our DFT code, with no result as it passed its time limit: 7,204 s on one H100.", "PBEsol+SOC transmission in our DFT code, in which at least one calculation stopped for want of memory: 210 s on 32 vCPUs (AMD EPYC)."]}